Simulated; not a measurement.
{"formula": "HfGe2O6", "space_group": "C2/c", "property": "effective masses", "method": {"name": "r²SCAN without spin–orbit coupling or phonons, as the bare bands' conductivity masses, averaged over each edge's carriers at 300 K", "program": "The DFT code and BoltzTraP2 26.3.1"}, "notes": ["A carrier's mass is the harmonic mean over directions.", "The distance to the next band is the least at one k-point, among the states within 0.1 eV of the edge.", "Values are capped at 50 mₑ. A heavier mass is only rough, and the interpolation's noise can make it far too light.", "Coordinates of k are in the reciprocal axes of the conventional cell.", "The remaining notes are on the crystal's structure and ground state.", "The gap in r²SCAN is typically 20 to 30% too narrow, by our tests."], "caution": "Some of these results are doubtful; see the notes after them.", "structure": {"cell": {"a": 10.188, "b": 9.296, "c": 5.649, "beta": 109.48}, "sites": [["Hf", "4e", 0, 0.107, 0.25], ["Ge", "8f", 0.2012, 0.417, 0.2504], ["O", "8f", 0.1148, 0.0626, 0.6298], ["O", "8f", 0.134, 0.4911, 0.9528], ["O", "8f", 0.1456, 0.2405, 0.2303]], "relaxed_in": "r²SCAN", "starting_structure": "a calculated one from the Alexandria database"}, "values": {"electron_mass_mₑ": 0.56, "electron_masses_by_direction_mₑ": {"at 20° from the normal to the ab plane": 0.44, "at 20° from a": 0.5, "along b": 0.9}, "electron_density_of_states_mass_mₑ": 0.57, "effective_density_of_conduction_states_at_300_K_per_cm3": 1.1e+19, "conduction_bottom_at": "Γ", "distance_to_the_next_conduction_band_eV": 1.57, "hole_mass_mₑ": 3.6, "hole_masses_by_direction_mₑ": {"along c": 1.9, "along b": 3.3, "normal to the bc plane": "over 50"}, "hole_density_of_states_mass_mₑ": 5.3, "effective_density_of_valence_states_at_300_K_per_cm3": 3.1e+20, "valence_top_at": "zone-boundary point k = (1, 0, 0)", "distance_to_the_next_valence_band_eV": 0.03}, "ground_state": {"method": "r²SCAN", "program": "dft", "energy_above_hull_meV_per_atom": 63, "magnetic_order": "none"}, "notes_on_the_results": {"notes": ["Holes, whose edge lies at the zone-boundary point k = (1, 0, 0): 1.94 mₑ along c, 3.30 along b and 50 normal to the bc plane, with a harmonic mean of 3.57. Their density-of-states mass, with all bands and valleys, is 5.33 mₑ. At the edge's own wavevector, the next band lies 0.09 eV lower. Among the states within 0.1 eV of the edge, that vertical distance falls to about 0.03 eV."], "on_the_method": {"known_error": "We have no test on bands as narrow as its holes', whose masses depend strongly on the functional, and whose real carriers often hop as small polarons, while in our tests the electrons' masses of 12 semiconductors were 8% off HSE06's."}}, "run_times": {"this_property": ["r²SCAN single point with band energies, 5 runs (18 atoms, 36 k-points): from 7 s (bands at 66 k-points) to 26 s (bands at 320 k-points) on 16 vCPUs (AMD EPYC), summing to 85 s.", "BoltzTraP2, band interpolation and Boltzmann transport (18 atoms, 7 bands, 524 irreducible k-points): 9 s on 4 vCPUs (AMD EPYC).", "Together these used 23 vCPU-minutes."]}}